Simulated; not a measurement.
{"formula": "ScCuZn11", "space_group": "C2/m", "property": "plasma frequency and Fermi velocity", "method": {"name": "r²SCAN", "program": "The DFT code and BoltzTraP2 26.3.1", "known_error": "In our tests on 28 metals, its plasma frequencies missed the measured ones by 13% in the median and were mostly too high, most of all in the magnets Fe and FeSn, at 1.7 and 2.6 times the measured."}, "notes": ["BoltzTraP2 interpolated the bands from 2529 irreducible k-points. The sums over the Fermi surface are at 300 K, without spin–orbit coupling. The plasma frequency is Drude's, unscreened. All electrons are taken to have one mean free path λ, which isn't calculated. Correlations that make electrons heavier are left out."], "values": {"plasma_frequency_eV": 5.54, "rms_fermi_velocity_1e5_m_per_s": 8.45, "resistivity_times_mean_free_path_1e-16_ohm_m2": 14.2, "lowest_plasma_frequency_eV": 4.95, "highest_plasma_frequency_eV": 6.46, "resistivity_times_mean_free_path_along_best_axis_1e-16_ohm_m2": 11.0, "resistivity_times_mean_free_path_along_worst_axis_1e-16_ohm_m2": 17.0}, "structure": {"cell": {"a": 4.998, "b": 12.258, "c": 6.616, "beta": 112.23}, "sites": [["Sc", "2a", 0, 0, 0], ["Cu", "2d", 0, 0.5, 0.5], ["Zn", "2c", 0, 0, 0.5], ["Zn", "4e", 0.25, 0.25, 0], ["Zn", "8j", 0.1036, 0.3942, 0.2154], ["Zn", "8j", 0.1848, 0.1733, 0.3536]], "relaxed_in": "r²SCAN", "starting_structure": "a calculated one from the Alexandria database"}, "ground_state": {"method": "r²SCAN", "program": "dft", "energy_above_hull_meV_per_atom": 0, "magnetic_order": "none"}, "notes_on_the_results": {"notes": ["The plasma frequency is 6.46 eV at 2° from a, 5.06 along b and 4.95 at 2° from the normal to the ab plane, with a root mean square of 5.54. On their own k-mesh, these sums have 0.24 states per eV and atom at the Fermi level.", "The resistivity times λ is 11.0 × 10⁻¹⁶ Ω m² along a, 16.4 along b and 17.0 normal to the ab plane, with a harmonic mean of 14.2."]}, "run_times": {"this_property": ["r²SCAN single point with band energies, 8 runs (13 atoms, 240 k-points): from 15 s (bands at 124 k-points) to 43 s (bands at 1,265 k-points) on 16 vCPUs (AMD EPYC), summing to 3.5 min.", "BoltzTraP2, band interpolation and Boltzmann transport, 4 runs (13 atoms, 7 bands): from 8 s (124 irreducible k-points) to 33 s (2,529 irreducible k-points) on 4 vCPUs (AMD EPYC), summing to 64 s.", "Together these used 61 vCPU-minutes."]}}